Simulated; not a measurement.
{"formula": "Na2SO4", "space_group": "Fddd", "property": "relaxed structure and ground state", "method": {"name": "LDA", "program": "dft", "in_general": "The crystal is relaxed with density functional theory in a plane-wave PAW code, using LDA, the local density approximation, with spin. DFT starts from a learned potential's guess (PET-MAD or PET-OMat) where that lies near the starting structure, and from the starting structure too where the guess goes far. A few collinear magnetic orders are tried wherever a moment survives, and the relaxation keeps the starting symmetry unless such an order lowers it. All this is at 0 K, for perfectly ordered crystals, without zero-point energy, spin–orbit coupling, a Hubbard U or long-range dispersion forces.", "caveats": ["Its PAW files were made for PBE, and in tests two programs' LDA formation energies typically differed by 0.01 eV per atom, and by 0.02 in oxides."]}, "values": {"volume_Å3_per_atom": 11.82, "density_g_per_cm3": 2.85, "formation_energy_eV_per_atom": -2.101, "band_gap_eV": 5.27, "least_direct_gap_eV": 5.31, "magnetic_order": "none"}, "structure": {"origin_choice": 2, "cell": {"a": 5.753, "b": 9.54, "c": 12.058}, "sites": [["Na", "16f", 0.125, 0.4407, 0.125], ["S", "8a", 0.125, 0.125, 0.125], ["O", "32h", 0.0234, 0.2831, 0.4443]], "relaxed_in": "LDA", "starting_structure": "a measured one from the Crystallography Open Database", "before_relaxation": {"space_group": "Fddd", "origin_choice": 2, "cell": {"a": 5.868, "b": 9.829, "c": 12.302}, "sites": [["Na", "16f", 0.125, 0.4416, 0.125], ["S", "8a", 0.125, 0.125, 0.125], ["O", "32h", 0.0207, 0.2862, 0.4428]]}}, "measured": ["Measured at an unlisted temperature: a = 5.868 Å, b = 9.829 Å and c = 12.302 Å (Hawthorne and Ferguson, The Canadian Mineralogist 13, 181, 1975; COD 9004092). The relaxed volume is 6.7% smaller. In the measured cell, the relaxed fractional coordinates put every atom within 0.04 Å of its measured place."], "notes_on_the_results": {"notes": ["Relaxed Na₂SO₄: space group Fddd, 14 atoms in the primitive cell, 11.82 Å³ per atom, 2.85 g/cm³", "Neighbours: Na has 6 O (2 at 2.27, 2 at 2.36 and 2 at 2.45 Å). S has 4 O at 1.48 Å. O has 1 S at 1.48 Å and 3 Na (1 at 2.27, 1 at 2.36 and 1 at 2.45 Å). The shortest Na–Na distance is 3.14 Å.", "Formation energy: −2.101 eV per atom, from bcc Na (space group Im-3m), orthorhombic S₈ (space group Fddd) and O₂ molecules.", "Magnetism: no moments survive from a start with parallel spins.", "Band gap (LDA): 5.27 eV, indirect, from a point near k = (0, 0.34, 0) to Γ. At their nearest, the two edges' k-points lie 0.22 Å⁻¹ apart. The least direct gap is 5.31 eV, at Γ. Here k is in the reciprocal axes of the conventional cell."]}, "run_times": {"this_calculation": ["LDA single point, 2 runs (14 atoms): 3 s (245 k-points) and 5 s (63 k-points, spin-polarised) on 4 vCPUs (AMD EPYC).", "LDA relaxation (14 atoms, 63 k-points, 6 steps): 8 s on 4 vCPUs (AMD EPYC).", "LDA single point with band energies, 2 runs (14 atoms, 63 k-points): 2 s (bands at 18 k-points) and 4 s (bands at 72 k-points) on 4 vCPUs (AMD EPYC).", "Together these used 88 vCPU-seconds."]}}